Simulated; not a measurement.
{"formula": "BaCr2Nb2O11", "space_group": "C2", "property": "relaxed structure and formation energy", "method": {"name": "r²SCAN+U (U = 1 eV on Cr)", "program": "dft", "known_error": "On oxides and halides with a U in our tests, it missed measured formation enthalpies by 0.03 eV per atom and volumes by 1% on average. Its competing phases and elements may have used any of our builds. Put on one zero, their energies agreed within 0.13 meV per atom in nine of ten, but about one magnetic run in fifty ended in another state."}, "notes": ["A learned potential took the relaxation's first steps, and DFT finished it. No distortion of lower symmetry was looked for, except any that an order of spins or orbitals brings, so the crystal may be unstable against one.", "The hull is built from a list of measured and predicted phases of these elements, in the same method. Most of those were relaxed by a learned potential and then loosely by DFT, which in a few left the potential's cell as it was.", "The energies of the metals with a U, and of O₂, F₂ and Cl₂, each have a shift that is fitted to measured formation enthalpies.", "A label such as O1 counts that element's sites, in the structure's order.", "The formation energy is relative to bcc Ba, Cr's fitted energy, bcc Nb and O₂'s fitted energy.", "Our list of phases has no other structure of this formula, so none was compared.", "Its gap is called direct or indirect in the zone of the magnetic cell, which is twice as large as the crystal's primitive cell and folds its bands.", "r²SCAN+U can choose the wrong magnetic order, or give one to a crystal that really has none.", "With a U, an order of the d orbitals can distort a crystal far more than it really does."], "caution": "Some of these results are doubtful; see the notes after them.", "values": {"formation_energy_eV_per_atom": -2.545, "energy_above_hull_meV_per_atom": 96, "band_gap_eV": 0.65, "gap_is_direct": false, "least_direct_gap_eV": 0.67, "density_g_per_cm3": 4.06, "volume_Å3_per_atom": 15.43, "magnetic_order": "antiferromagnetic", "kind_of_order_is_decided_in_this_method": true, "net_moment_μB_per_formula_unit": 0.0, "dimensions_of_bonding": 3, "is_polar": true, "nearest_neighbours_Å": {"Cr–O": 1.63, "Nb–O": 1.84, "Ba–O": 2.77}, "neighbours": {"Ba": "12 O (10 at 2.77 to 3.15 and 2 at 3.57 Å)", "Cr": "4 O at 1.63 to 1.74 Å [CrO₄ tetrahedron, angles 105 to 113°]", "Nb": "6 O at 1.84 to 2.18 Å [NbO₆ octahedron, uneven bonds, angles 80 to 97°]", "O1 and O5": "2 Nb at 1.84 to 1.98 Å (152 to 163° apart)", "O2, O3 and O6": "1 Cr at 1.68 to 1.74 Å, 1 Nb at 1.97 to 2.18 Å (Cr–O–Nb 149 to 164°) and 1 Ba at 2.77 to 2.95 Å", "O4": "1 Cr at 1.63 Å and 3 Ba (1 at 2.86, 1 at 3.15 and 1 at 3.57 Å)"}, "shortest_distances_of_other_pairs_Å": {"Ba–Cr": 3.59, "Cr–Nb": 3.68, "Nb–Nb": 3.69, "Ba–Nb": 3.73}, "lowest_mixture_of_other_formulas": [{"formula": "Nb2O5", "space_group": "C2/c", "share_of_atoms": 0.438, "formation_energy_eV_per_atom": -2.995, "structure_is_from": "the Materials Project"}, {"formula": "BaCrO4", "space_group": "Pnma", "share_of_atoms": 0.375, "formation_energy_eV_per_atom": -2.51, "structure_is_from": "the Materials Project"}, {"formula": "CrO2", "space_group": "P4_2/mnm", "share_of_atoms": 0.188, "formation_energy_eV_per_atom": -2.077, "structure_is_from": "the Materials Project"}], "energy_above_that_mixture_meV_per_atom": 96}, "structure": {"cell": {"a": 9.492, "b": 5.502, "c": 9.954, "beta": 108.29}, "sites": [["Ba", "2a", 0, 0, 0], ["Cr", "4c", 0.105, 0.5207, 0.8062], ["Nb", "4c", 0.1288, 0.015, 0.3947], ["O", "2b", 0, 0.0994, 0.5], ["O", "4c", 0.003, 0.2719, 0.2351], ["O", "4c", 0.0082, 0.7819, 0.7314], ["O", "4c", 0.1642, 0.5748, 0.9755], ["O", "4c", 0.2386, 0.7896, 0.5204], ["O", "4c", 0.242, 0.9886, 0.2499]], "relaxed_in": "r²SCAN+U (U = 1 eV on Cr)", "before_relaxation": {"source": "a calculated one from the Open Quantum Materials Database", "space_group": "R-3m", "cell": {"a": 5.541, "c": 28.2}, "sites": [["Ba", "3a", 0, 0, 0], ["Cr", "6c", 0, 0, 0.3952], ["Nb", "6c", 0, 0, 0.1297], ["O", "6c", 0, 0, 0.3363], ["O", "9d", 0.5, 0, 0.5], ["O", "18h", 0.1626, 0.8374, 0.0815]]}}, "notes_on_the_results": {"notes": ["The crystal's relaxation began in space group R-3m with 16 atoms in the primitive cell, and didn't keep that symmetry.", "Through its 12 O, Ba shares faces with 2 Nb, and edges with 6 Ba and 6 Cr. Through its 4 O, Cr shares edges with 3 Ba, and corners with 3 Nb. Through its 6 O, Nb shares a face with 1 Ba, and corners with 3 Cr and 3 Nb (Nb–O–Nb 152 to 163°).", "Occupations of the d shells' natural orbitals, out of 1 for each spin, with U = 1 eV on Cr: Cr, majority 0.94, 0.44, 0.43, 0.41, 0.37 and minority 0.38, 0.37, 0.35, 0.34, 0.26.", "The electrons with a U may settle in several states, and this is the lowest that a search found in this cell. The orbitals with a U have less symmetry than the starting structure, and the atoms were free to follow.", "In our tests on oxides of tetravalent or pentavalent Cr, so narrow a gap in r²SCAN with a U was typically a quarter of HSE06's. So it may be several times too narrow, though the only one that we could set against measurement was too wide."]}, "run_times": {"relaxation_and_ground_state": ["The learned potential PET-OMat, first guess at the structure, which DFT may not use (16 atoms): 10 s on 4 vCPUs (Intel Xeon).", "r²SCAN+U single point, 4 runs (16 atoms, 32 k-points, spin-polarised): 15 to 45 s each on 4 vCPUs (AMD EPYC), summing to 92 s.", "r²SCAN+U search for the lowest filling of the orbitals, 3 runs (spin-polarised, light settings): from 32 s (32 atoms, 6 k-points) to 2.2 min (16 atoms, 16 k-points) on 4 vCPUs (AMD EPYC), summing to 4.6 min.", "r²SCAN+U relaxation, 2 runs (16 atoms, spin-polarised): 35 s (72 k-points, 9 steps) and 1.9 min (196 k-points, 13 steps) on 16 vCPUs (AMD EPYC).", "r²SCAN+U single point, 5 runs: from 16 s (16 atoms, 72 k-points, light settings) to 29 s (16 atoms, 50 k-points, spin-polarised) on 4 vCPUs (AMD EPYC), summing to 1.8 min.", "r²SCAN+U single point, 22 runs (spin-polarised): from 13 s (16 atoms, 72 k-points, light settings) to 53 s (32 atoms, 54 k-points, light settings) on 16 vCPUs (AMD EPYC), summing to 10 min.", "r²SCAN+U single point with band energies, 2 runs (32 atoms, 96 k-points, spin-polarised): 93 s (bands at 59 k-points) and 2.2 min (bands at 97 k-points) on 16 vCPUs (AMD EPYC).", "Together these used 4.9 vCPU-hours."]}}